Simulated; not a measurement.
{"formula": "LaIrGa4", "space_group": "Cmcm", "property": "electric field gradients and quadrupole couplings", "method": {"name": "r²SCAN", "program": "dft", "known_error": "These runs use's own PAW data, which differ from the ground state's."}, "notes": ["The gradients are for atoms at rest. Vzz is the tensor's principal value of largest size. A coupling is the size of eQVzz/h, for the isotope's tabulated quadrupole moment Q (Stone, IAEA, INDC(NDS)-0833, 2021). A site's number counts its element's sites in the structure's order.", "Spin–orbit coupling is left out, which can move the gradients at and beside Ir. In our tests it moved some heavy elements' by next to nothing, and Bi's in Bi₂Se₃ by over half."], "caution": "Some of these results are doubtful; see the notes after them.", "structure": {"cell": {"a": 4.304, "b": 16.098, "c": 6.661}, "sites": [["La", "4c", 0, 0.3819, 0.25], ["Ir", "4c", 0, 0.7207, 0.25], ["Ga", "4a", 0, 0, 0], ["Ga", "4c", 0, 0.5696, 0.25], ["Ga", "8f", 0, 0.1865, 0.0528]], "relaxed_in": "r²SCAN", "starting_structure": "a calculated one from the Alexandria database"}, "values": {"sites": {"La": {"Vzz_1e21_V_per_m2": 7.99, "asymmetry": 0.17, "isotope": "139La", "quadrupole_coupling_size_MHz": 39.8, "highest_NQR_line_MHz": 8.5}, "Ir": {"Vzz_1e21_V_per_m2": 9.72, "asymmetry": 0.39, "Vzz_axis": "along c", "isotope": "191Ir", "quadrupole_coupling_size_MHz": 192, "highest_NQR_line_MHz": 98.3}, "Ga1": {"Vzz_1e21_V_per_m2": -5.9, "asymmetry": 0.95, "isotope": "69Ga", "quadrupole_coupling_size_MHz": 24.4, "highest_NQR_line_MHz": 13.9}, "Ga2": {"Vzz_1e21_V_per_m2": -14.4, "asymmetry": 0.27, "isotope": "69Ga", "quadrupole_coupling_size_MHz": 59.7, "highest_NQR_line_MHz": 30.2}, "Ga3": {"Vzz_1e21_V_per_m2": 7.9, "asymmetry": 0.43, "isotope": "69Ga", "quadrupole_coupling_size_MHz": 32.7, "highest_NQR_line_MHz": 16.8}}}, "ground_state": {"method": "r²SCAN", "program": "dft", "energy_above_hull_meV_per_atom": 49, "magnetic_order": "none"}, "notes_on_the_results": {"notes": ["By Löwdin's projections in the DFT code, Ir's d orbitals hold 8.11 electrons, and dxy + dx²−y² − (dxz + dyz)/2 − dz² is −0.03, with z along the axis of Vzz. These counts move charge from anions to cations, so they compare only between sites with like neighbours, and to about 0.03 electron. A positive imbalance makes Vzz more positive, but uneven p orbitals, which aren't counted, often outweigh it.", "The gradient at Ir is less sure than the known error says.", "At La, Ga1, Ga2 and Ga3, a coarser mesh of k-points may change the gradient by up to a quarter, or by 0.04 × 10²¹ V/m² where it is small.", "Where the asymmetry is near 1, Vzz's sign and axis say little."]}, "run_times": {"this_property": ["r²SCAN single point with electric field gradients (12 atoms, 800 k-points): 73 s on 4 vCPUs (Intel Xeon).", "r²SCAN single point with electric field gradients on a coarser k-mesh as a check (12 atoms, 360 k-points): 39 s on 4 vCPUs (Intel Xeon).", "r²SCAN single point (12 atoms, 360 k-points): 49 s on 4 vCPUs (AMD EPYC).", "Together these used 11 vCPU-minutes."]}}